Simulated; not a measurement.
{"formula": "SrRhCu2Ga4", "space_group": "R-3m", "property": "relaxed structure and formation energy", "method": {"name": "r²SCAN", "program": "dft", "known_error": "On alloys and other crystals with few anions or none in our tests, it missed measured formation enthalpies by 0.05 eV per atom and volumes by 1.5% on average. Its competing phases and elements may have used any of our builds. Put on one zero, their energies agreed within 0.13 meV per atom in nine of ten, but about one magnetic run in fifty ended in another state."}, "notes": ["A learned potential took the relaxation's first steps, and DFT finished it. No distortion of lower symmetry was looked for, except any that an order of spins or orbitals brings, so the crystal may be unstable against one.", "The hull is built from a list of measured and predicted phases of these elements, in the same method. Most of those were relaxed by a learned potential and then loosely by DFT, which in a few left the potential's cell as it was.", "In our tests the cohesive energies of 22 transition metals missed by 0.4 eV per atom on average, and a compound carries its elements' errors in proportion.", "The states at the Fermi level are averaged over about 0.1 eV.", "A label such as Ga1 counts that element's sites, in the structure's order.", "The formation energy is relative to fcc Sr (ferromagnetic in r²SCAN, unlike the real metal; the moments lower that metal by about 8 meV per Sr atom), fcc Rh, fcc Cu and α-Ga.", "Our list of phases has no other structure of this formula, so none was compared."], "structure": {"cell": {"a": 4.147, "c": 28.623}, "sites": [["Sr", "3a", 0, 0, 0], ["Rh", "3b", 0, 0, 0.5], ["Cu", "6c", 0, 0, 0.2274], ["Ga", "6c", 0, 0, 0.132], ["Ga", "6c", 0, 0, 0.4084]], "relaxed_in": "r²SCAN", "before_relaxation": {"source": "a calculated one from the Alexandria database", "space_group": "R-3m", "cell": {"a": 4.21, "c": 28.663}, "sites": [["Sr", "3a", 0, 0, 0], ["Rh", "3b", 0, 0, 0.5], ["Cu", "6c", 0, 0, 0.2282], ["Ga", "6c", 0, 0, 0.132], ["Ga", "6c", 0, 0, 0.4073]]}}, "values": {"formation_energy_eV_per_atom": -0.38, "energy_above_hull_meV_per_atom": 83, "cohesive_energy_eV_per_atom": 3.68, "band_gap_eV": 0.0, "states_at_fermi_level_per_eV_per_atom": 0.32, "unenhanced_sommerfeld_coefficient_mJ_per_K2_per_mol_of_atoms": 0.74, "density_g_per_cm3": 6.97, "volume_Å3_per_atom": 17.76, "magnetic_order": "none", "dimensions_of_bonding": 3, "is_polar": false, "nearest_neighbours_Å": {"Cu–Ga": 2.51, "Rh–Ga": 2.59, "Sr–Ga": 3.22}, "neighbours": {"Sr": "6 Ga at 3.22 Å [octahedron, angles 80 to 100°]", "Rh": "8 Ga (6 at 2.59 and 2 at 2.62 Å) and 6 Cu at 2.96 Å", "Cu": "7 Ga (3 at 2.51, 3 at 2.55 and 1 at 2.73 Å) and 3 Rh at 2.96 Å", "Ga1": "4 Cu (3 at 2.51 and 1 at 2.73 Å), 3 Rh at 2.59 Å and 3 Ga at 2.90 Å", "Ga2": "3 Cu at 2.55 Å, 1 Rh at 2.62 Å, 3 Ga at 2.90 Å and 3 Sr at 3.22 Å"}, "shortest_distances_of_other_pairs_Å": {"Sr–Cu": 3.86}, "lowest_mixture_of_other_formulas": [{"formula": "SrCu9Ga4", "space_group": "I4/mcm", "share_of_atoms": 0.389, "formation_energy_eV_per_atom": -0.21, "structure_is_from": "Alexandria"}, {"formula": "Rh3Ga5", "space_group": "P-1", "share_of_atoms": 0.302, "formation_energy_eV_per_atom": -0.633, "structure_is_from": "the Materials Project"}, {"formula": "SrGa2", "space_group": "P6/mmm", "share_of_atoms": 0.274, "formation_energy_eV_per_atom": -0.602, "structure_is_from": "the Materials Project"}, {"formula": "SrRh2Ga3", "space_group": "Cmcm", "share_of_atoms": 0.036, "formation_energy_eV_per_atom": -0.736, "structure_is_from": "OQMD"}], "energy_above_that_mixture_meV_per_atom": 83}, "notes_on_the_results": {"notes": ["No lower state came from starting with parallel or opposed spins."]}, "run_times": {"relaxation_and_ground_state": ["The learned potential PET-MAD, first guess at the structure, which DFT may not use (8 atoms): 10 s on 4 vCPUs (AMD EPYC).", "r²SCAN single point, 7 runs (8 atoms): from 7 s (338 k-points, light settings) to 24 s (338 k-points, spin-polarised, light settings) on 4 vCPUs, summing to 99 s.", "r²SCAN single point, 3 runs (16 atoms, spin-polarised, light settings): from 15 s (169 k-points) to 31 s (196 k-points) on 16 vCPUs (Intel Xeon), summing to 77 s.", "r²SCAN relaxation, 2 runs (8 atoms): 10 s (338 k-points, 5 steps) and 18 s (722 k-points, 4 steps) on 16 vCPUs (Intel Xeon).", "r²SCAN single point with band energies (8 atoms, 392 k-points, bands at 180 k-points): 19 s on 16 vCPUs (Intel Xeon).", "Together these used 40 vCPU-minutes."]}}